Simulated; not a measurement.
{"formula": "Sr2RhPdBi4", "space_group": "Amm2", "property": "Bader charges", "method": {"name": "r²SCAN+rVV10, with Bader's analysis of the density", "program": "our DFT code", "known_error": "In our tests on over 100 crystals, our DFT code's and VASP's mean charges of an element differed by 0.01 e in the median, and by about 0.3 e at most, in perchlorates, where our DFT code's match a calculation with all the electrons."}, "notes": ["Sites are numbered by element in the order of the structure's list, and are given only where an element's atoms differ by 0.05 e or more.", "A Bader charge is not an oxidation state: in a salt it's usually smaller, and in an alloy it also counts how the atoms share the space.", "Our own script averages the atoms' charges, and gives any maximum of the density on a bond between two like atoms of a non-metal or metalloid to those atoms.", "Electrons between the atoms, as in an electride, count as an atom's unless the density has a maximum there.", "The values leave out spin–orbit coupling."], "values": {"mean_charges_e": {"Sr": 1.43, "Rh": -0.79, "Pd": -0.73, "Bi": -0.33}, "charges_of_unlike_sites_e": {"Bi1": -0.01, "Bi2": -0.57, "Bi3": -0.7, "Bi4": -0.05}, "mean_basin_volumes_Å3": {"Sr": 21.7, "Rh": 23.8, "Pd": 24.2, "Bi": 34.8}}, "structure": {"cell": {"a": 5.031, "b": 4.79, "c": 19.13}, "sites": [["Sr", "2a", 0, 0, 0], ["Sr", "2b", 0.5, 0, 0.2172], ["Rh", "2a", 0, 0, 0.7955], ["Pd", "2b", 0.5, 0, 0.4283], ["Bi", "2a", 0, 0, 0.3607], ["Bi", "2a", 0, 0, 0.6585], ["Bi", "2b", 0.5, 0, 0.5674], ["Bi", "2b", 0.5, 0, 0.8555]], "relaxed_in": "r²SCAN+rVV10", "starting_structure": "a calculated one from the Open Quantum Materials Database"}, "ground_state": {"method": "r²SCAN+rVV10", "program": "our DFT code", "energy_above_hull_meV_per_atom": 51, "magnetic_order": "none"}, "run_times": {"this_property": ["Our DFT code, r²SCAN+rVV10 single point with Bader charges (8 atoms, 450 k-points): 21 s on 16 vCPUs (AMD EPYC)."]}}